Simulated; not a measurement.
{"what": "the N 1s and Si 2p XPS lines at a defect", "defect": "a dangling bond on N, backed by three Si", "place": "5.1 Å into the amorphous Si₃N₄ from interface 1, Si(111) under Si₃N₄", "stack": "Si₃N₄ on Si(111)", "series": ["XPS lines: the dangling bonds of one stack, in a stack of Si₃N₄ on Si(111)"], "model": "The clean cell has 280 atoms and is 11.5 × 13.3 Å in the plane. It repeats 15 Å of Si and 12 Å of amorphous Si₃N₄, with no vacuum. In the plane the Si has r²SCAN's lattice constant (a = 5.444 Å). The film is one small network of about 2.8 g/cm³, which stands in for the glass. 15% of its atoms are H, which its band edges and permittivity leave out. The channel's atoms with one, two and three bonds to N number 11, 0 and 0 at interface 1, and 11, 0 and 0 at interface 2. The cell has one twofold N atom and one fourfold N atom. The cell is one of 48 networks that were annealed by switching bonds under a model of springs, with 25 H atoms on chosen sorts of site. The learned potential PET-MAD relaxed the lowest, and r²SCAN chose among eight for a low energy, a clean gap, a small field in the channel and a usual density. The cell was aged until 47 anneals and pushes with PET-MAD proposed nothing that r²SCAN put 0.01 eV lower. r²SCAN then relaxed its atoms and its period. A real interface has many local structures, and this is only one.", "method": "XPS binding energies by ΔSCF in VASP 6.6.1, with plane waves to 420 eV and PAW potentials, in the screened hybrid HSE06, the meta-GGA r²SCAN and the GGA PBEsol, each self-consistent. A binding energy is the total energy with one core electron taken from one atom, less the ground state's, with the atoms held. The valence electrons relax about the hole. The hole is spherical and has no spin, and the other core electrons are frozen, so there are no multiplets, spin–orbit splittings, satellites or widths. The structures were relaxed beforehand in our DFT code's HSE06. The runs have the one k-point (¼, ¼, ¼). The electron leaves the cell, and the hole's periodic images are removed by this study's own solution of Komsa and Pasquarello's model, with the layers' calculated optical permittivities. That leaves a lone hole at its nearest interface, with the thick layer on each side going on for ever, and with any layer of under 8.5 Å between them as it is. No layer has free carriers. The defect has the lowest form that a search found near its site, from starts that were built by rule or proposed by learned potentials. It's named as it was built, and its bonds show what it became. Only a few of the added and near atoms have a hole. Most near ones were picked for a bond to an added atom or for the largest change of their potential in our DFT code, so they aren't typical. Each charge has the spin that a search for lower electronic states found in our DFT code, and keeps it with the hole. Of the charges that stayed at the defect, those given are up to three that HSE06 has lowest as the Fermi level crosses the gap of Si, with the one at its top, and the neutral one of a bare O vacancy. None under −4 was tried, and those over +4 only for some impurities and added protons. The defect's own images are removed by that model too, with static permittivities, and its cell is lined up with the clean stack at the far atoms. The PAW files are H, N and Si_GW. VASP's warning from BRMIX comes once, as a charged cell's run starts from neutral atoms' densities, and is harmless there. Where mixing didn't settle, a run went on by direct minimisation, and any error from FEXCP is that first try's.", "known_errors": "Against measurements, this study's HSE06 values (r²SCAN's at metals) were off on average by 0.32 eV (28.4%) in 55 shifts of atoms at interfaces or defects (with the right sign in 50 of the 51 of 0.3 eV or more), 0.33 eV (12.1%) in 16 shifts between layers (with the right sign in 16 of the 16 of 0.3 eV or more) and 0.42 eV (42% of a typical shift of 1 eV) in 38 lines counted from another element's or from a metal's Fermi level. Our marks are 25% with nine right signs in ten for each of the first two groups, and 0.5 eV for the third. By those, the first misses. Without GeO₂'s values, whose miss led us to change Ge's PAW file, the first group was 0.29 eV (26.6%) off, and the first misses. 49 more measured values have no calculated one. A measured peak's assignment to a bonding is itself often inferred, and some were measured on another shell, as Ga's and Ge's 3d. Of the shifts in the first two groups, Si's 36 were 0.20 eV (10.8%) off. As a test of the frozen core, HSE06's shifts between gas molecules were set against all-electron ΔSCF in PySCF: N 1s was, on average over 5 shifts, 0.07 eV (2%) off; Si 2p was, on average over 5 shifts, 0.26 eV (12%) too large. In r²SCAN, a cell of twice the area moved six shifts in three clean stacks by up to 0.04 eV (4% of a shift of 1 eV), and a 4 × 4 mesh of k-points by up to 0.01. A shift between two layers includes this model's interface dipole. Its error can only be judged from the band offsets, which have the functional's own error too. In our DFT code's HSE06 its barrier for holes from Si into amorphous Si₃N₄, as a mean over its interfaces, is 0.50 eV (26%) under the median of 5 laboratories' measurements. Over this study's defects the size checks average 0.02, 0.03 and 0.07 eV at charges 0, ±1 and ±2 (about 9, 3 and 6% of the initial-state changes), though far-reaching forms have none. At ±3 and ±4, where few have one, the correction for the defect's images averages 0.4 eV (25%). No higher charge has one, so those are the least sure. ", "conventions": "A shift is positive where the binding energy is higher, and counts from a layer's mean line in the clean stack: N 1s from that of the amorphous Si₃N₄ and Si 2p from that of the Si. A mean line is that of the layer's regular inner atoms, with their mean initial state and the mean screening of up to three of them. A shift's initial-state part is that of the core's Kohn–Sham level in the ground state, and its final-state part is the rest, which comes from how the hole is screened. Each binding energy is calculated as a difference from the same line in a gas, and put on an absolute scale by the measured N 1s at 405.56 eV in NH₃ (as given in Huang, J. Chem. Theory Comput., 20, 7990, 2024) and Si 2p at 107.3 eV in SiH₄ (as given in Ozaki, arXiv:1607.05544, 2016). A shift uses no measured value. The valence edge of Si is its bulk's, at the layer's middle in the clean stack, in each functional's own bands, and a crystal's includes spin–orbit coupling. Its distance from this cell's last filled level is our DFT code's, with r²SCAN's for PBEsol. A measurement from the Fermi level is higher by that level's height over the edge. An IAO charge is an atom's charge in our DFT code's intrinsic atomic orbitals, in HSE06, without the hole. Atoms keep their numbers in the clean stack. A depth counts from the plane that divides two layers, which an interface's own atoms can lie on either side of. Both interfaces are Si(111) under Si₃N₄. Added atoms follow the last. A change is an atom's binding energy with the defect, less its own in the clean stack. Places in Å count from the defect's centre, with z across the layers. A size check is what a cell of twice the area, relaxed again, would add to a line's initial-state part, going by the potential at that atom in our DFT code's HSE06. The values don't include it.", "mean_lines_of_the_clean_stack": [{"line": "Si 2p", "layer": "Si", "inner_atoms": 72, "of_which_a_hole_counts_in_the_mean": 1, "shift_eV": "the zero", "Si 2p binding energy from the valence edge of Si, eV": {"HSE06": 99.15, "r²SCAN": 99.3, "PBEsol": 99.62}, "standard_deviation_of_their_initial_state_shifts_in_PBEsol_eV": 0.1, "slope_of_the_layer's_initial_state_shifts_along_z_in_PBEsol_eV_per_nm": -0.07, "part of the line that is screening by the other layers, in the continuum model, eV": 0.02}, {"line": "Si 2p", "layer": "amorphous Si₃N₄", "inner_atoms": 27, "of_which_a_hole_counts_in_the_mean": 3, "shift_eV": {"HSE06": 2.56, "r²SCAN": 2.65, "PBEsol": 2.35}, "Si 2p binding energy from the valence edge of Si, eV": {"HSE06": 101.71, "r²SCAN": 101.95, "PBEsol": 101.97}, "standard_deviation_of_their_initial_state_shifts_in_PBEsol_eV": 0.29, "slope_of_the_layer's_initial_state_shifts_along_z_in_PBEsol_eV_per_nm": -0.1, "part of the line that is screening by the other layers, in the continuum model, eV": -0.08}, {"line": "N 1s", "layer": "amorphous Si₃N₄", "inner_atoms": 39, "of_which_a_hole_counts_in_the_mean": 3, "shift_eV": "the zero", "N 1s binding energy from the valence edge of Si, eV": {"HSE06": 397.21, "r²SCAN": 397.45, "PBEsol": 397.74}, "standard_deviation_of_their_initial_state_shifts_in_PBEsol_eV": 0.43, "slope_of_the_layer's_initial_state_shifts_along_z_in_PBEsol_eV_per_nm": -0.1, "part of the line that is screening by the other layers, in the continuum model, eV": -0.09}], "the_same_atoms_in_the_clean_stack": [{"atom": "N133", "place": "5.2 Å into the amorphous Si₃N₄ from interface 1", "bonds_angstrom": {"H134": 1.024, "Si123": 1.818, "Si204": 1.875, "Si207": 1.883}, "iao_charge": -0.91, "N 1s shift, eV": {"HSE06": 2.08, "r²SCAN": 2.07, "PBEsol": 1.91}, "parts_of_PBEsol's_shift_eV": {"initial_state": 1.81, "final_state": 0.1}}, {"atom": "Si123", "place": "3.6 Å into the amorphous Si₃N₄ from interface 1", "bonds_angstrom": {"H124": 1.458, "N163": 1.669, "N260": 1.757, "N133": 1.818}, "iao_charge": 1.27, "Si 2p shift, eV": {"HSE06": 2.5, "r²SCAN": 2.58, "PBEsol": 2.26}, "parts_of_PBEsol's_shift_eV": {"initial_state": 0.91, "final_state": 1.35}}], "with_the_defect": [{"charge": "−1", "net_spin_moment_mu_B": 0, "Fermi levels at which our DFT code's HSE06 has it lowest of the charges that stayed at the defect, in eV over the valence edge of Si where that layer comes nearest, in a gap of 1.13 eV": [0.0, 1.13], "place": "5.1 Å into the amorphous Si₃N₄ from interface 1", "atoms_with_a_hole": [{"atom": "N133", "which": "0.0 Å from the defect's centre", "place": "5.1 Å into the amorphous Si₃N₄ from interface 1", "bonds_angstrom": {"Si123": 1.718, "Si204": 1.773, "Si207": 1.787}, "bond_angles_degrees": [82, 107, 123], "iao_charge": -1.11, "N 1s shift, eV": {"HSE06": -0.63, "r²SCAN": -0.62, "PBEsol": -0.6}, "parts_of_PBEsol's_shift_eV": {"initial_state": -0.53, "final_state": -0.07}, "change_eV": {"HSE06": -2.72, "r²SCAN": -2.69, "PBEsol": -2.5}, "parts_of_PBEsol's_change_eV": {"initial_state": -2.34, "final_state": -0.16}, "size_check_eV": 0.0}, {"atom": "Si123", "which": "1.7 Å from the defect's centre", "place": "3.6 Å into the amorphous Si₃N₄ from interface 1", "bonds_angstrom": {"H124": 1.47, "N163": 1.686, "N133": 1.718, "N260": 1.795}, "iao_charge": 1.27, "Si 2p shift, eV": {"HSE06": 1.39, "r²SCAN": 1.5, "PBEsol": 1.26}, "parts_of_PBEsol's_shift_eV": {"initial_state": -0.09, "final_state": 1.35}, "change_eV": {"HSE06": -1.11, "r²SCAN": -1.08, "PBEsol": -1.0}, "parts_of_PBEsol's_change_eV": {"initial_state": -1.0, "final_state": 0.0}, "size_check_eV": 0.0}], "near_atoms_angstrom": {"N133": [0.0, 0.0, 0.0], "Si123": [0.78, -0.36, -1.49], "Si204": [-1.52, -0.75, 0.5], "Si207": [-1.06, 1.41, -0.28], "N243": [-2.36, 0.34, -0.54], "H124": [-0.19, 0.02, -2.53], "N279": [-1.27, 2.15, 1.25], "N163": [1.14, -1.98, -1.76], "N245": [-1.92, -0.44, 2.2], "N275": [-0.62, 2.57, -1.42], "N258": [-1.83, -2.36, 0.35], "N234": [1.88, 2.38, 0.06], "N260": [2.36, 0.37, -1.91], "H164": [1.62, -2.42, -0.98], "N274": [1.14, 0.89, 2.87], "Si193": [1.72, 2.24, 1.83], "Si180": [-1.86, 1.18, 2.58]}, "PBEsol's initial-state changes of the near atoms' lines, with no hole, eV": {"N133 1s": -2.34, "Si123 2p": -1.0, "Si204 2p": -0.86, "Si207 2p": -0.92, "N243 1s": -0.91, "N279 1s": -0.64, "N163 1s": -0.57, "N245 1s": -0.65, "N275 1s": -0.54, "N258 1s": -0.49, "N234 1s": -0.52, "N260 1s": -0.59, "N274 1s": -0.62, "Si193 2p": -0.39, "Si180 2p": -0.48}}], "agreement_of_the_functionals_on_the_changes": {"margin": 0.1, "all methods": {"on_each_atom's_sign": {"agree": 2, "disagree": 0}, "on_each_pair's_order": {"agree": 1, "disagree": 0}}, "r²SCAN against HSE06": {"on_each_atom's_sign": {"agree": 2, "disagree": 0}, "on_each_pair's_order": {"agree": 1, "disagree": 0}, "mean_difference": 0.03, "mean_absolute_difference_as_percent_of_the_mean_size": 1.6, "mean_absolute_difference_in_changes_between_atoms_as_percent_of_their_mean_size": 0.0}, "PBEsol against HSE06": {"on_each_atom's_sign": {"agree": 2, "disagree": 0}, "on_each_pair's_order": {"agree": 1, "disagree": 0}, "mean_difference": 0.165, "mean_absolute_difference_as_percent_of_the_mean_size": 8.6, "mean_absolute_difference_in_changes_between_atoms_as_percent_of_their_mean_size": 6.8}}, "median minutes for one hole on 32 CPUs, with each functional starting from the last one's orbitals": {"PBEsol": 3.4, "r²SCAN": 4.5, "HSE06": 18.7}, "run_times": ["single points of the ground state in VASP, in PBEsol, then r²SCAN, then HSE06, 2 runs (279 to 280 atoms): 1,967 to 2,130 s each on 32 vCPUs (AMD EPYC).", "single points with a core hole in VASP, in PBEsol, then r²SCAN, then HSE06, 11 runs (279 to 280 atoms): 1,139 to 2,371 s each on 32 vCPUs (AMD EPYC, Intel Xeon)."]}